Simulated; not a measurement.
{"formula": "ScHfAu6", "space_group": "C2/m", "property": "relaxed structure and formation energy", "method": {"name": "r²SCAN", "program": "our DFT code", "known_error": "On alloys and other crystals with few anions or none in our tests, it missed measured formation enthalpies by 0.05 eV per atom and volumes by 1.5% on average. Its competing phases and elements may have used any of our builds. Put on one zero, their energies agreed within 0.13 meV per atom in nine of ten, but about one magnetic run in fifty ended in another state."}, "notes": ["A learned potential took the relaxation's first steps, and DFT finished it. No distortion of lower symmetry was looked for, except any that an order of spins or orbitals brings, so the crystal may be unstable against one.", "The values with spin–orbit coupling rest on a further run, with no atom moved. All the others leave it out. In our tests on six compounds, our DFT code and VASP differed by 0.01 eV per atom on average in the coupling's effect on the formation energy.", "The hull is built from a list of measured and predicted phases of these elements, in the same method. Most of those were relaxed by a learned potential and then loosely by DFT, which in a few left the potential's cell as it was.", "In our tests the cohesive energies of 22 transition metals missed by 0.4 eV per atom on average, and a compound carries its elements' errors in proportion.", "The states at the Fermi level are averaged over about 0.1 eV.", "A label such as Au1 counts that element's sites, in the structure's order.", "The formation energy is relative to hcp Sc (ferromagnetic in r²SCAN, unlike the real metal; the moments lower that metal by about 40 meV per Sc atom), hcp Hf and fcc Au."], "structure": {"cell": {"a": 8.981, "b": 4.271, "c": 8.537, "beta": 118.35}, "sites": [["Sc", "2a", 0, 0, 0], ["Hf", "2c", 0, 0, 0.5], ["Au", "4i", 0.249, 0, 0.3758], ["Au", "4i", 0.2512, 0, 0.8738], ["Au", "4i", 0.4974, 0, 0.251]], "relaxed_in": "r²SCAN", "before_relaxation": {"source": "a calculated one from the Alexandria database", "space_group": "C2/m", "cell": {"a": 9.065, "b": 4.314, "c": 8.584, "beta": 118.29}, "sites": [["Sc", "2a", 0, 0, 0], ["Hf", "2c", 0, 0, 0.5], ["Au", "4i", 0.2493, 0, 0.3764], ["Au", "4i", 0.2507, 0, 0.8737], ["Au", "4i", 0.4976, 0, 0.2511]]}}, "values": {"formation_energy_eV_per_atom": -0.546, "energy_above_hull_meV_per_atom": 58, "cohesive_energy_eV_per_atom": 4.41, "band_gap_eV": 0.0, "states_at_fermi_level_per_eV_per_atom": 0.39, "unenhanced_sommerfeld_coefficient_mJ_per_K2_per_mol_of_atoms": 0.92, "density_g_per_cm3": 16.19, "volume_Å3_per_atom": 18.01, "magnetic_order": "none", "formation_energy_with_spin_orbit_eV_per_atom": -0.568, "band_gap_with_spin_orbit_eV": 0.0, "states_at_fermi_level_with_spin_orbit_per_eV_per_atom": 0.4, "dimensions_of_bonding": 3, "is_polar": false, "nearest_neighbours_Å": {"Au–Au": 2.89, "Hf–Au": 2.89, "Sc–Au": 2.9}, "neighbours": {"Sc": "12 Au at 2.90 to 3.03 Å [cuboctahedron]", "Hf": "12 Au at 2.89 to 3.01 Å [cuboctahedron]", "Au1": "8 Au at 2.89 to 3.02 Å, 3 Hf (1 at 2.89 and 2 at 2.91 Å) and 1 Sc at 2.91 Å [cuboctahedron]", "Au2": "8 Au at 2.90 to 3.04 Å, 3 Sc (2 at 2.90 and 1 at 2.93 Å) and 1 Hf at 2.90 Å [cuboctahedron]", "Au3": "8 Au at 2.89 to 2.92 Å, 2 Hf at 3.01 Å and 2 Sc at 3.03 Å [cuboctahedron]"}, "lowest_mixture_of_other_formulas": [{"formula": "ScHfAu4", "space_group": "C2/m", "share_of_atoms": 0.375, "formation_energy_eV_per_atom": -0.765, "structure_is_by_analogy": true}, {"formula": "HfAu4", "space_group": "Pnma", "share_of_atoms": 0.312, "formation_energy_eV_per_atom": -0.433, "structure_is_by_analogy": true}, {"formula": "ScAu4", "space_group": "I4/m", "share_of_atoms": 0.312, "formation_energy_eV_per_atom": -0.582, "structure_is_from": "the Materials Project"}], "energy_above_that_mixture_meV_per_atom": 58}, "notes_on_the_results": {"notes": ["Another structure of this formula, one from OQMD in space group Pmm2, lies 54 meV per atom below the crystal. That structure has a formation energy of −0.600 eV per atom and 17.9 Å³ per atom, and is listed with 8 atoms in its primitive cell. On its own mesh of k-points, that structure's gap is zero in r²SCAN.", "No lower state came from starting with parallel or opposed spins."]}, "run_times": {"relaxation_and_ground_state": ["The learned potential PET-MAD, first guess at the structure, which DFT may not use (8 atoms): 8 s on 4 vCPUs (AMD EPYC).", "Our DFT code, r²SCAN single point, 7 runs (8 atoms): from 16 s (64 k-points, spin-polarised) to 35 s (240 k-points, spin-polarised, light settings) on 4 vCPUs (Intel Xeon), summing to 3.0 min.", "Our DFT code, r²SCAN single point, 5 runs: from 11 s to 40 s (both of those: 16 atoms, 120 k-points, spin-polarised, light settings) on 16 vCPUs (Intel Xeon), summing to 1.9 min.", "Our DFT code, r²SCAN relaxation (8 atoms, 288 k-points, 5 steps): 20 s on 16 vCPUs (Intel Xeon).", "Our DFT code, r²SCAN single point with band energies (8 atoms, 375 k-points, bands at 453 k-points): 26 s on 16 vCPUs (Intel Xeon).", "Our DFT code, r²SCAN single point with density of states (8 atoms, 147 k-points, 1,176-point k-mesh for the density of states): 24 s on 16 vCPUs (Intel Xeon).", "Our DFT code, r²SCAN+SOC single point with density of states (8 atoms, 147 k-points, 1,176-point k-mesh for the density of states): 69 s on 16 vCPUs (Intel Xeon).", "Together these used 80 vCPU-minutes."]}}